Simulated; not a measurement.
{"formula": "MgMn2O4", "space_group": "P2_1", "property": "electric field gradients and quadrupole couplings", "method": {"name": "r²SCAN+U (U = 1.7 eV on Mn)", "program": "dft", "known_error": "In our tests on 74 crystals, none a known magnet or with a U, 83 quadrupole couplings lay typically 10% from the measured ones, but small ones can be far off, and in four salts with nearly degenerate d orbitals Fe's Mössbauer splittings were mostly 1.6 to 3 times too large."}, "notes": ["The gradients are for atoms at rest. Vzz is the tensor's principal value of largest size. A coupling is the size of eQVzz/h, for the isotope's tabulated quadrupole moment Q (Stone, IAEA, INDC(NDS)-0833, 2021). A site's number counts its element's sites in the structure's order.", "The gradients are those of the magnetic state, whose order, uneven filling of the orbitals or slight distortion can give a site a gradient or an asymmetry that the structure's symmetry forbids. Where it makes a site's atoms differ, the largest is given. An NQR line leaves out the hyperfine field of that order, which would split it.", "The remaining notes are on the crystal's structure and ground state.", "In our tests on oxides, the gap in r²SCAN with a U missed measured ones by 0.5 eV on average, and was about as often too wide as too narrow.", "r²SCAN+U can choose the wrong magnetic order, or give one to a crystal that really has none."], "caution": "Some of these results are doubtful; see the notes after them.", "structure": {"cell": {"a": 3.041, "b": 9.287, "c": 5.068, "beta": 102.85}, "sites": [["Mg", "2a", 0.0197, 0, 0.1953], ["Mn", "2a", 0.2666, 0.155, 0.7317], ["Mn", "2a", 0.452, 0.7973, 0.722], ["O", "2a", 0.0115, 0.2159, 0.0234], ["O", "2a", 0.0838, 0.3373, 0.5509], ["O", "2a", 0.4267, 0.608, 0.5539], ["O", "2a", 0.4304, 0.9744, 0.9183]], "relaxed_in": "r²SCAN+U (U = 1.7 eV on Mn)", "starting_structure": "a calculated one from the Alexandria database"}, "values": {"sites": {"Mg": {"Vzz_1e21_V_per_m2": 1.72, "asymmetry": 0.21, "isotope": "25Mg", "quadrupole_coupling_size_MHz": 8.28, "highest_NQR_line_MHz": 2.46}, "Mn1": {"Vzz_1e21_V_per_m2": 4.41, "asymmetry": 0.1, "Vzz_axis": "at 85° to its shortest bond (to O)", "isotope": "55Mn", "quadrupole_coupling_size_MHz": 35.2, "highest_NQR_line_MHz": 10.5}, "Mn2": {"Vzz_1e21_V_per_m2": -1.61, "asymmetry": 0.46, "Vzz_axis": "at 81° to its shortest bond (to O)", "isotope": "55Mn", "quadrupole_coupling_size_MHz": 12.9, "highest_NQR_line_MHz": 3.72}, "O1": {"Vzz_1e21_V_per_m2": -7.54, "asymmetry": 0.25, "isotope": "17O", "quadrupole_coupling_size_MHz": 4.67, "highest_NQR_line_MHz": 1.38}, "O2": {"Vzz_1e21_V_per_m2": 4.45, "asymmetry": 0.46, "isotope": "17O", "quadrupole_coupling_size_MHz": 2.76, "highest_NQR_line_MHz": 0.796}, "O3": {"Vzz_1e21_V_per_m2": -2.88, "asymmetry": 0.99, "isotope": "17O", "quadrupole_coupling_size_MHz": 1.78, "highest_NQR_line_MHz": 0.472}, "O4": {"Vzz_1e21_V_per_m2": -5.24, "asymmetry": 0.98, "isotope": "17O", "quadrupole_coupling_size_MHz": 3.24, "highest_NQR_line_MHz": 0.86}}}, "ground_state": {"method": "r²SCAN+U", "program": "dft", "energy_above_hull_meV_per_atom": 39, "magnetic_order": "antiferromagnetic"}, "notes_on_the_results": {"notes": ["By Löwdin's projections, Mn1's d orbitals hold 5.06 electrons, and dxy + dx²−y² − (dxz + dyz)/2 − dz² is −0.30, with z along the axis of Vzz; Mn2's d orbitals hold 5.04 electrons, and dxy + dx²−y² − (dxz + dyz)/2 − dz² is −0.18, with z along the axis of Vzz. These counts move charge from anions to cations, so they compare only between sites with like neighbours, and to about 0.03 electron. A positive imbalance makes Vzz more positive, but uneven p orbitals, which aren't counted, often outweigh it.", "Where the asymmetry is near 1, Vzz's sign and axis say little.", "The remaining notes are on the crystal's structure and ground state.", "The crystal lies 39 meV per atom above another structure of this formula, a measured one (COD 1528844) in space group I4_1/amd.", "The electrons with a U may settle in several states, and this is the lowest that a search found in this cell."]}, "run_times": {"this_property": ["r²SCAN+U single point with electric field gradients (28 atoms, 144 k-points, spin-polarised): 54 s on 16 vCPUs (AMD EPYC).", "r²SCAN+U single point (28 atoms, 144 k-points, spin-polarised): 2.2 min on 16 vCPUs (Intel Xeon).", "Together these used 49 vCPU-minutes."]}}